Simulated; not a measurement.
{"formula": "Sr3RuO6", "space_group": "R-3", "property": "electric field gradients and quadrupole couplings", "method": {"name": "r²SCAN", "program": "dft", "known_error": "In our tests on 74 crystals, none a known magnet or with a U, 83 quadrupole couplings lay typically 10% from the measured ones, but small ones can be far off, and in four salts with nearly degenerate d orbitals Fe's Mössbauer splittings were mostly 1.6 to 3 times too large."}, "notes": ["The gradients are for atoms at rest. Vzz is the tensor's principal value of largest size. A coupling is the size of eQVzz/h, for the isotope's tabulated quadrupole moment Q (Stone, IAEA, INDC(NDS)-0833, 2021). A site's number counts its element's sites in the structure's order.", "The gradients are those of the magnetic state, whose order, uneven filling of the orbitals or slight distortion can give a site a gradient or an asymmetry that the structure's symmetry forbids. Where it makes a site's atoms differ, the largest is given. An NQR line leaves out the hyperfine field of that order, which would split it.", "The remaining notes are on the crystal's structure and ground state.", "Without a U, r²SCAN can turn an insulating oxide or halide with moments into a metal.", "r²SCAN can give a metal moments that are too large, or that the real one lacks, and can choose the wrong order."], "caution": "Some of these results are doubtful; see the notes after them.", "values": {"sites": {"Sr": {"Vzz_1e21_V_per_m2": -3.18, "asymmetry": 0.86, "isotope": "87Sr", "quadrupole_coupling_size_MHz": 23.5, "highest_NQR_line_MHz": 3.67}, "Ru1": {"Vzz_1e21_V_per_m2": -4.18, "asymmetry": 0.0, "isotope": "101Ru", "quadrupole_coupling_size_MHz": 46.5, "highest_NQR_line_MHz": 14.0}, "Ru2": {"Vzz_1e21_V_per_m2": -3.81, "asymmetry": 0.0, "isotope": "101Ru", "quadrupole_coupling_size_MHz": 42.4, "highest_NQR_line_MHz": 12.7}, "O1": {"Vzz_1e21_V_per_m2": 5.21, "asymmetry": 0.31, "Vzz_axis": "towards a neighbouring Ru", "isotope": "17O", "quadrupole_coupling_size_MHz": 3.22, "highest_NQR_line_MHz": 0.949}, "O2": {"Vzz_1e21_V_per_m2": 5.41, "asymmetry": 0.12, "Vzz_axis": "towards a neighbouring Ru", "isotope": "17O", "quadrupole_coupling_size_MHz": 3.35, "highest_NQR_line_MHz": 1.0}}}, "structure": {"cell": {"a": 9.814, "c": 11.336}, "sites": [["Sr", "18f", 0.0414, 0.2696, 0.2021], ["Ru", "3a", 0, 0, 0], ["Ru", "3b", 0, 0, 0.5], ["O", "18f", 0.0256, 0.1755, 0.4061], ["O", "18f", 0.0266, 0.1728, 0.9018]], "relaxed_in": "r²SCAN", "starting_structure": "a calculated one from the Alexandria database"}, "ground_state": {"method": "r²SCAN", "program": "dft", "energy_above_hull_meV_per_atom": 49, "magnetic_order": "ferromagnetic"}, "notes_on_the_results": {"notes": ["By Löwdin's projections, O1's p orbital along the axis of Vzz holds 1.55 electrons, and the two across it 1.67 each on average; O2's p orbital along the axis of Vzz holds 1.55 electrons, and the two across it 1.68 each on average. These counts move charge from anions to cations, so they compare only between sites with like neighbours, and to about 0.03 electron. In our tests an imbalance of under 0.2 electron followed the gradient poorly.", "At Sr, Ru1 and Ru2, a coarser mesh of k-points may change the gradient by up to a quarter, or by 0.04 × 10²¹ V/m² where it is small.", "Where the asymmetry is near 1, Vzz's sign and axis say little.", "The remaining notes are on the crystal's structure and ground state.", "The crystal lies 49 meV per atom above another structure of this formula, one built by analogy with a form of Sr₃WO₆, in space group P1.", "The Ru ions lie on a symmetry axis and, by a rough count from the net moment, may have their d level partly filled. Uniform strains that split it led to no clearly lower state, but no run started from a Jahn–Teller distortion that alternates from ion to ion. So r²SCAN could have missed a gap that needs such a distortion, or an order of the orbitals or charges.", "The ground state leaves out spin–orbit coupling, which is strong on Ru, and can change or remove the moments, and with them the order and any gap."]}, "run_times": {"this_property": ["r²SCAN single point with electric field gradients, 2 runs (20 atoms, spin-polarised): 29 s (275 k-points) and 76 s (648 k-points) on 16 vCPUs (AMD EPYC).", "r²SCAN single point (20 atoms, 8×8×8 k-mesh, spin-polarised): 78 s on 16 vCPUs (AMD EPYC).", "Together these used 49 vCPU-minutes."]}}